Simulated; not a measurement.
{"formula": "MgFeRhPd", "space_group": "F-43m", "property": "orbital make-up of the electronic states", "method": {"name": "r²SCAN, with Löwdin's projections of the states", "program": "our DFT code", "known_error": "In our tests on 61 crystals, our DFT code and VASP agreed within 0.05 eV on a centre and 1 point on a share nine times in ten, but another choice of orbitals often changes a share by 10 to 60% of itself, and typically moves a centre by 0.1 eV, or by 0.3 for an early metal's d and 0.7 for a metal's p."}, "notes": ["Our DFT code projects the states on free atoms' orbitals, made orthogonal by Löwdin's method, and our own script averages over energy, so counts and shares are approximate.", "A shell's centre is the mean energy of the middle 80% of its filled states, over all its element's atoms, and its marks are the means around their 10% and 90% points. Its count includes its share of the bonds, so a formally empty shell has one too.", "Energies are from the Fermi level, and states are counted down to −12 eV. A shell may have gaps between its marks, so its centre is a mean and needn't be a level. Weight in a distant band can pull a mark far out, and the centre too.", "Densities of states are of both spins, and are converged to about 5%, except beside narrow peaks and in dips. Those at the Fermi level are averaged over about 0.1 eV, so beside a steep edge they take in its tail.", "The rest of the states lies in shells that aren't named, such as most elements' outer s, or in no orbital, as between the atoms. Most metals' empty p shells aren't projected on, so their neighbours' counts and shares take in part of that weight.", "The remaining notes are on the crystal's structure and ground state.", "r²SCAN puts the magnetic metals Cr, Fe and Co too low in energy beside many of their compounds, so one that has been made can seem unstable, most of all where that element is among its competing phases.", "r²SCAN can give a metal moments that are too large, or that the real one lacks, and can choose the wrong order."], "values": {"filled_shells": {"Fe 3d": {"electrons_per_atom": 6.4, "centre_eV": -4.04, "lower_mark_eV": -5.5, "upper_mark_eV": -1.5}, "Rh 4d": {"electrons_per_atom": 8.7, "centre_eV": -2.68, "lower_mark_eV": -4.8, "upper_mark_eV": -1.5}, "Pd 4d": {"electrons_per_atom": 9.5, "centre_eV": -3.74, "lower_mark_eV": -5.2, "upper_mark_eV": -2.0}}, "states_at_the_fermi_level_per_eV_per_atom": 0.64, "mean_states_per_eV_per_atom_in_ranges_from_the_fermi_level": {"−1.5 to 0 eV": 0.41, "−0.3 to 0 eV": 0.41, "0 to 0.3 eV": 0.74, "0 to 1.5 eV": 0.87}, "shares_at_the_fermi_level_percent": {"Fe 3d": 45, "Rh 4d": 21, "Pd 4d": 16, "the rest": 18}, "states_at_the_fermi_level_per_eV_per_atom_of_its_element": {"Fe 3d": 1.14, "Rh 4d": 0.54, "Pd 4d": 0.41}}, "structure": {"cell": {"a": 6.109}, "sites": [["Mg", "4a", 0, 0, 0], ["Fe", "4b", 0.5, 0.5, 0.5], ["Rh", "4c", 0.25, 0.25, 0.25], ["Pd", "4d", 0.75, 0.75, 0.75]], "relaxed_in": "r²SCAN", "starting_structure": "a calculated one from the Alexandria database"}, "ground_state": {"method": "r²SCAN", "program": "our DFT code", "energy_above_hull_meV_per_atom": 96, "magnetic_order": "ferromagnetic"}, "notes_on_the_results": {"notes": ["Within 1.5 eV of the Fermi level the density of states, per eV and atom and averaged over about 0.1 eV, is highest (1.47) at +1.10 eV. It stays above half of that from +0.78 to +1.28 eV. Within 1.5 eV of the Fermi level it is lowest (0.13) at −0.45 eV."]}, "run_times": {"this_property": ["Our DFT code, r²SCAN single point with density of states (4 atoms, 10×10×10 k-mesh, 19×19×19 k-mesh for the density of states, spin-polarised): 82 s on 4 vCPUs (Intel Xeon)."]}}